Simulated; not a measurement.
{"formula": "BaAg8Se6", "space_group": "R-3", "property": "orbital make-up of the electronic states", "method": {"name": "r²SCAN+rVV10, with Löwdin's projections of the states", "program": "our DFT code", "known_error": "In our tests on 61 crystals, our DFT code and VASP agreed within 0.05 eV on a centre and 1 point on a share nine times in ten, but another choice of orbitals often changes a share by 10 to 60% of itself, and typically moves a centre by 0.1 eV, or by 0.3 for an early metal's d and 0.7 for a metal's p."}, "notes": ["Our DFT code projects the states on free atoms' orbitals, made orthogonal by Löwdin's method, and our own script averages over energy, so counts and shares are approximate.", "A shell's centre is the mean energy of the middle 80% of its filled states, over all its element's atoms, and its marks are the means around their 10% and 90% points. Its count includes its share of the bonds, so a formally empty shell has one too.", "Energies are from the Fermi level, and states are counted down to −12 eV, or −17 for Ba 5p and Se 4p. A shell may have gaps between its marks, so its centre is a mean and needn't be a level. Weight in a distant band can pull a mark far out, and the centre too.", "Densities of states are of both spins, and are converged to about 5%, except beside narrow peaks and in dips. Those at the Fermi level are averaged over about 0.1 eV, so beside a steep edge they take in its tail.", "The rest of the states lies in shells that aren't named, such as most elements' outer s, or in no orbital, as between the atoms. Most metals' empty p shells aren't projected on, so their neighbours' counts and shares take in part of that weight.", "The empty d shell of Ba is projected on for the shares, and not for the counts.", "The d shell of Ba is wide enough to take in part of the neighbours' states, so its weight at the Fermi level can be too high.", "These states are calculated without spin–orbit coupling, which would split Ba 5p and Se 4p."], "structure": {"cell": {"a": 7.324, "c": 23.725}, "sites": [["Ag", "6c", 0, 0, 0.4218], ["Ag", "18f", 0.036, 0.2575, 0.1402], ["Ba", "3a", 0, 0, 0], ["Se", "18f", -0.0024, 0.705, 0.7483]], "relaxed_in": "r²SCAN+rVV10", "starting_structure": "a calculated one from the Alexandria database"}, "values": {"filled_shells": {"Ag 4d": {"electrons_per_atom": 9.8, "centre_eV": -3.83, "lower_mark_eV": -5.0, "upper_mark_eV": -2.3}, "Ba 5p": {"electrons_per_atom": 6.0, "centre_eV": -12.44, "lower_mark_eV": -13.2, "upper_mark_eV": -12.0}, "Se 4p": {"electrons_per_atom": 4.8, "centre_eV": -2.24, "lower_mark_eV": -5.0, "upper_mark_eV": -0.3}}, "states_at_the_fermi_level_per_eV_per_atom": 0.72, "mean_states_per_eV_per_atom_in_ranges_from_the_fermi_level": {"−1.5 to 0 eV": 0.81, "−0.3 to 0 eV": 0.97, "0 to 0.3 eV": 0.38, "0 to 1.5 eV": 0.092}, "shares_at_the_fermi_level_percent": {"Se 4p": 72, "Ag 4d": 22, "Ba 5d": 2, "the rest": 4}, "states_at_the_fermi_level_per_eV_per_atom_of_its_element": {"Ag 4d": 0.3, "Ba 5d": 0.2, "Se 4p": 1.29}}, "ground_state": {"method": "r²SCAN+rVV10", "program": "our DFT code", "energy_above_hull_meV_per_atom": 109, "magnetic_order": "none"}, "notes_on_the_results": {"notes": ["Within 1.5 eV of the Fermi level the density of states, per eV and atom and averaged over about 0.1 eV, is highest (1.01) at −0.70 eV. It stays above half of that from −1.93 to +0.08 eV, which reaches beyond those 1.5 eV. Unaveraged, it is under 0.002, as in a gap or a very light band, from about +0.53 to +1.43 eV.", "The remaining notes are on the crystal's structure and ground state.", "The ground state's Fermi level lies about 0.5 eV below a gap of about 0.8 eV, with 2 holes between them for every 15 atoms."]}, "run_times": {"this_property": ["Our DFT code, r²SCAN+rVV10 single point with density of states, 2 runs (15 atoms, 6×6×6 k-mesh, 11×11×11 k-mesh for the density of states): 1.7 to 1.9 min each on 16 vCPUs (Intel Xeon).", "Of these, the runs added for the analysis of the shells (methods run: r²SCAN+rVV10) used 27 vCPU-minutes.", "Of these, the runs added for the analysis of the Fermi level (methods run: r²SCAN+rVV10) used 31 vCPU-minutes.", "A calculation may also rest on runs that weren't added for it."]}}